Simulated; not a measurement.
{"formula": "RhAl4Ge", "space_group": "I4_1/amd", "property": "optical response and colour of a metal", "method": {"name": "r²SCAN", "program": "dft", "known_error": "In our tests on 21 metals, its reflectance near 633 nm missed the measured one by 4 percentage points in the median, but by 19 to 28 in copper, TiN and AuAl₂, and in an earlier test by 38 in VN."}, "notes": ["The spectrum is that of independent particles, without local fields or spin–orbit coupling. The free electrons' damping isn't calculated, but taken as 0.1 eV. The transitions between bands are smeared by 0.1 eV, and their lifetimes, which would smooth peaks and dips, are left out.", "A reflectance is a flat surface's at normal incidence, and the colour is that of its mirror reflection in daylight. They and ε are means over polarisations. The film is free-standing and has that mean ε, and the sunlight is AM1.5G. The sphere is far smaller than the wavelength, and a value for a range is a mean over photon energy.", "The lowest plasmon is taken as the first energy at which ε₁ rises through zero with an ε₂ under 2, or under 5 if that zero is sharp. The strongest peak of energy loss can lie far higher. Over 8 eV ε₁ often grazes zero, so the plasmon can be many eV wide, and another zero could have counted. Its energy hasn't been tested against measurement."], "values": {"unscreened_plasma_energy_of_free_electrons_eV": 4.99, "least_unscreened_plasma_energy_over_polarisations_eV": 4.91, "polarisation_of_plasmon_and_onset": "none, as they are those of the mean ε", "lowest_plasmon_eV": 16.59, "interband_onset_eV": null, "reflectance_percent": {"450 nm": 54, "550 nm": 49, "633 nm": 48, "650 nm": 47}, "permittivity_at_633_nm": {"ε1": 12, "ε2": 19}, "interband_ε2": {"0.5 eV": 36, "0.75 eV": 11, "1 eV": 8.3, "1.25 eV": 9.1, "1.5 eV": 11, "2 eV": 20, "3 eV": 23, "5 eV": 9.0}, "colour_CIELAB": {"L*": 76, "a*": 1, "b*": -5, "C*": 5}, "sunlight_absorbed_by_an_opaque_piece_percent": 46, "daylight_through_a_10_nm_film_percent": 21, "width_of_hyperbolic_range_eV": 0.0, "absorption_of_a_small_sphere_in_water_um2_per_um3": {"400 to 700 nm": 9.5, "700 to 1350 nm": 8.2}, "mean_interband_ε2_from_800_to_2500_nm": 12}, "structure": {"origin_choice": 2, "cell": {"a": 5.971, "c": 11.774}, "sites": [["Rh", "4a", 0, 0.75, 0.125], ["Al", "16f", 0.2272, 0, 0], ["Ge", "4b", 0, 0.25, 0.375]], "relaxed_in": "r²SCAN", "starting_structure": "a guess, made by putting other elements into another crystal's structure, and relaxing or resizing it with learned potentials"}, "ground_state": {"method": "r²SCAN", "program": "dft", "energy_above_hull_meV_per_atom": 5, "magnetic_order": "none"}, "notes_on_the_results": {"notes": ["The free electrons' plasma energy is 4.99 eV (4.9 across c and 5.1 along c). The mean ε₁ first rises through zero at 1.24 eV, but with an ε₂ of 10 that is too damped to count as a plasmon. The lowest zero that is sharp, or has little loss, is the plasmon at 16.59 eV.", "Up to 8 eV, the mean ε₂ of the transitions between bands has a local peak of 25 at 2.6 eV. It is already over 1 at 0.3 eV, the lowest energy that is looked at, so no onset is given. A clear window, in which it stays under 1 just above the plasmon, is looked for only where the plasmon lies under 5 eV.", "Between 0.5 and 5 eV, a small sphere of it in water absorbs with its most prominent peak at 1.16 eV, where its cross-section for each volume is 13 μm² per μm³ and ε is −4.0 + 7.0i for the polarisation that absorbs most. By 5 eV that cross-section has risen further, to 55. The sphere's plasmon needs ε₁ near −3.5 and a small ε₂.", "From 2.97 eV to 3.04 eV, ε₁ is negative for one polarisation and positive for another. But to count as hyperbolic it has to be larger in size than ε₂ in both, and no such range is 0.05 eV wide. Within that stretch it comes nearest at 3.02 eV, where ε is −0.67 + 22i across c and 1.1 + 25i along c."]}, "run_times": {"this_property": ["r²SCAN single point with independent-particle optics (12 atoms, 288 k-points, 144-point k-mesh for the optics, 116 bands, k·p interpolation between the k-points): 53 s on 4 vCPUs (AMD EPYC)."]}}